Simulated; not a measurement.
{"formula": "Sc4NiZnGa2", "space_group": "R-3m", "property": "electric field gradients and quadrupole couplings", "method": {"name": "r²SCAN", "program": "our DFT code", "known_error": "In our tests on 74 crystals, 83 quadrupole couplings of various elements lay typically 10% from the measured ones, and within 25% four times in five, though small ones can be far off."}, "notes": ["The gradients are for atoms at rest. Vzz is the tensor's principal value of largest size. A coupling is the size of eQVzz/h, for the isotope's tabulated quadrupole moment Q (Stone, IAEA, INDC(NDS)-0833, 2021). A site's number counts its element's sites in the structure's order.", "The gradient at Ni is less sure than the known error says. In our repeats of gradients over 0.3 × 10²¹ V/m² that passed our other checks, our DFT code's and VASP's sizes differed by over a quarter at 17 of 48 sites of Ni and 12 of 44 of Ir, against 4% of all others."], "caution": "Some of these results are doubtful; see the notes after them.", "values": {"sites": {"Sc1": {"Vzz_1e21_V_per_m2": -0.67, "asymmetry": 0.0, "isotope": "45Sc", "quadrupole_coupling_size_MHz": 3.57, "highest_NQR_line_MHz": 0.765}, "Sc2": {"Vzz_1e21_V_per_m2": 0.78, "asymmetry": 0.0, "isotope": "45Sc", "quadrupole_coupling_size_MHz": 4.12, "highest_NQR_line_MHz": 0.884}, "Ni": {"Vzz_1e21_V_per_m2": 1.32, "asymmetry": 0.0, "isotope": "61Ni", "quadrupole_coupling_size_MHz": 5.18, "highest_NQR_line_MHz": 2.59}, "Zn": {"Vzz_1e21_V_per_m2": -0.92, "asymmetry": 0.0, "isotope": "67Zn", "quadrupole_coupling_size_MHz": 2.71, "highest_NQR_line_MHz": 0.813}, "Ga": {"Vzz_1e21_V_per_m2": 0.07, "asymmetry": 0.0, "Vzz_axis": "along c (towards a neighbouring Sc)", "isotope": "69Ga", "quadrupole_coupling_size_MHz": 0.293, "highest_NQR_line_MHz": 0.147}}}, "structure": {"cell": {"a": 4.664, "c": 22.715}, "sites": [["Sc", "6c", 0, 0, 0.1206], ["Sc", "6c", 0, 0, 0.3716], ["Ni", "3a", 0, 0, 0], ["Zn", "3b", 0, 0, 0.5], ["Ga", "6c", 0, 0, 0.2474]], "relaxed_in": "r²SCAN", "starting_structure": "a calculated one from the Alexandria database"}, "ground_state": {"method": "r²SCAN", "program": "our DFT code", "energy_above_hull_meV_per_atom": 27, "magnetic_order": "none"}, "notes_on_the_results": {"notes": ["By Löwdin's projections, Ga's p orbital along the axis of Vzz holds 1.02 electrons, and the two across it 1.02 each on average. These counts move charge from anions to cations, so they compare only between sites with like neighbours, and to about 0.03 electron. In our tests an imbalance of under 0.2 electron followed the gradient poorly.", "At Sc1, Sc2, Ni and Zn, a coarser mesh of k-points may change the gradient by up to a quarter, or by 0.04 × 10²¹ V/m² where it is small."]}, "run_times": {"this_property": ["Our DFT code, r²SCAN single point with electric field gradients (8 atoms, 2,916 k-points): 18 s on 16 vCPUs (AMD EPYC).", "Our DFT code, r²SCAN single point with electric field gradients (8 atoms, 1,372 k-points): 24 s on 4 vCPUs (AMD EPYC).", "Our DFT code, r²SCAN single point (8 atoms, 784 k-points): 17 s on 4 vCPUs (AMD EPYC).", "Together these used 7.5 vCPU-minutes."]}}